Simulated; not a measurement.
{"material": "amorphous SiO₂/largely crystalline HfO₂ with an oxide layer of 50% Dy and 50% Nd", "family": "dipole layers between amorphous silica and largely crystalline hafnia", "design": {"dopant": "Dy", "codopant": "Nd", "share": 50}, "added_cations_1e14_per_cm2": {"Dy": 3.63, "Nd": 3.63}, "method": "Learned potentials made this structure. NEP89 quenched the two films, and PET-MAD relaxed them, and then, with every mass set to 25 u, melted the middle of the stack at 5000 K, held it at 3200 K for 4.5 ps, cooled it to 1400 K in 9 ps and then to 100 K, and relaxed it. r²SCAN in our DFT code at 500 eV (PAW, Γ point, dipole correction) then relaxed it for up to 12 steps, towards 0.12 eV/Å. Atoms tagged 0 stayed where the potentials put them, and those tagged 2 moved as one body. The undoped stacks' and crystalline oxides' values were calculated beforehand in our DFT code, with the same PAW files. A threshold shift is the vacuum step of a blank, which is the same stack with a layer of HfO₂, less this stack's. The learned potential is poor for open 4f shells, so it melted Y in place of Dy, and only the DFT relaxation tells the two apart. There Dy is trivalent, with its 4f electrons held in the core, so their levels are left out of the gap. The learned potential is poor for open 4f shells, so it melted La in place of Nd, and only the DFT relaxation tells the two apart. There Nd is trivalent, with its 4f electrons held in the core, so their levels are left out of the gap.", "check_against_measurements": "This method missed its check: for six elements, differences between mean shifts were 0.32 V off, where 0.25 was allowed and predicting no change gives 0.44. That supports a large change's direction, and not its size. The other quantities are unchecked. Measured with Dy alone, in other stacks: about −0.25 V from a 1 nm cap, of which an unknown share reached the interface (Van Elshocht et al., Journal of Vacuum Science and Technology B 27, 209, 2009). No measured shift was compared for Nd.", "limits": "There is no silicon channel, gate metal or fixed charge, and the layer was put at the interface by hand. The potentials have no explicit long-range electrostatics. PET-MAD's energies favour large dipoles more than r²SCAN's do, so it probably exaggerates differences between layers. The slab's free faces can set its gap. The melt's height is fixed by an assumed volume for each oxide, which the added thickness mostly repeats.", "note": "This is one small glass. Its step scatters from glass to glass by 0.6 to 1.2 V, depending on the layer, so only the mean of many is a prediction. A state's shares are as our DFT code divides it among the atoms, and another division would give other shares.", "caution": "Some of these results are doubtful; see the notes after them.", "zero_of_the_shifts": "The blank only adds HfO₂ to HfO₂, which should shift nothing, yet its vacuum step lies 0.26 ± 0.05 V from that of the stack with no layer, for an unknown cause. So the zero of these shifts is unsure by about that much, and those from the blank were mostly more negative than the measured ones.", "threshold_shift_of_all_cells_V": {"mean": -0.592, "standard_error": 0.069, "cells": 128, "mean_from_the_stack_with_no_layer": -0.327}, "r2SCAN": {"vacuum_step_hafnia_less_silica_eV": -1.274, "slab_gap_eV": 4.346, "highest_filled_state_shares": {"Si": 0.01, "O": 0.94, "Hf": 0.04, "Nd": 0.01, "Dy": 0.01}, "lowest_empty_state_shares": {"Si": 0.0, "O": 0.4, "Hf": 0.6, "Nd": 0.0, "Dy": 0.0}, "threshold_shift_V": -1.127, "largest_force_left_eV_per_angstrom": 0.072, "dopants": {"Dy": {"effective_coordination_number": 5.3, "oxygen_bond_angstrom": 2.258, "share_of_its_oxygens_on_Si": 0.83, "share_of_its_oxygens_on_Hf": 0.33}, "Nd": {"effective_coordination_number": 6.09, "oxygen_bond_angstrom": 2.421, "share_of_its_oxygens_on_Si": 0.65, "share_of_its_oxygens_on_Hf": 0.5}}, "Si_O_Si_bridges": 37, "oxygens_on_one_Si": 22, "O_O_bonds": 0}, "structure_from_the_learned_potentials": {"cell_angstrom": [10.5, 10.5, 29.0], "elements": "Si O O O O O Si Si Si O O Si O O O O Si O Si O O Si Si O O O Si O O Si O O Si Si O Si O Si O O Si Si Si O O O O O Si O O O O O O O O O Si O O O Si O Si O Si O O O Si O Hf Hf Hf O O O O O O O O O O O O Hf Hf Hf O O Hf Hf Hf O Hf Hf O Hf Hf O O O O O Hf O O O Hf Hf O Hf O O O Hf O Hf O O O O O O O O Hf O O O O O O Hf Hf Hf O Hf O O O O O Nd O Dy O O Nd O Nd Dy O O O O O Nd Dy Dy O O", "tags": "11100010111010010101100000010100011110001100100101010010101101101001010122221122211221111112112221212121112211112111221221111222221221212221112211111111111111111111", "positions_angstrom": [[8.11, 4.73, 11.052], [6.647, 4.0, 10.647], [5.284, 9.486, 10.127], [1.648, 9.165, 5.489], [3.771, 7.743, 5.111], [7.476, 1.032, 5.752], [0.912, 1.204, 15.452], [8.667, 5.42, 8.165], [8.938, 7.163, 15.095], [9.937, 1.021, 16.206], [4.192, 3.309, 10.881], [5.131, 8.196, 5.898], [7.633, 6.199, 11.692], [7.151, 5.95, 8.046], [3.136, 3.356, 7.055], [9.374, 0.145, 12.198], [9.757, 3.975, 6.143], [8.948, 5.127, 9.711], [4.71, 3.02, 7.027], [6.016, 0.196, 13.514], [2.058, 4.096, 9.343], [0.182, 9.459, 6.105], [2.316, 7.725, 5.808], [6.136, 0.165, 7.775], [9.752, 8.157, 5.768], [8.655, 4.036, 7.332], [6.038, 0.501, 6.215], [2.899, 9.643, 11.428], [9.465, 2.635, 5.338], [2.529, 3.614, 10.841], [4.958, 1.707, 6.089], [1.26, 6.576, 5.388], [10.224, 6.617, 5.953], [4.102, 8.668, 10.954], [6.118, 4.169, 16.043], [5.571, 2.876, 10.104], [7.63, 8.572, 12.998], [5.891, 5.716, 7.057], [1.317, 1.88, 8.356], [0.708, 3.971, 6.86], [6.316, 0.008, 9.431], [5.872, 1.605, 14.282], [0.189, 0.71, 8.515], [9.818, 6.382, 7.524], [10.437, 0.134, 10.025], [0.458, 9.828, 7.681], [9.933, 0.17, 5.389], [6.182, 1.4, 10.294], [9.016, 1.282, 6.106], [1.28, 2.627, 14.775], [6.062, 6.858, 5.883], [2.808, 5.088, 14.388], [9.345, 1.273, 7.726], [4.539, 5.926, 7.948], [3.59, 7.595, 9.793], [2.402, 7.455, 7.418], [9.349, 8.266, 11.107], [9.585, 5.311, 5.215], [3.286, 6.24, 15.436], [4.969, 2.831, 13.708], [4.741, 8.423, 7.469], [4.68, 7.774, 12.204], [8.524, 7.44, 12.289], [5.104, 2.772, 8.571], [9.118, 9.876, 10.797], [5.697, 9.625, 5.392], [1.774, 3.389, 7.925], [1.718, 2.371, 11.459], [5.662, 4.224, 6.457], [2.242, 0.883, 16.394], [3.788, 7.325, 8.225], [7.85, 10.04, 9.815], [4.381, 4.536, 23.449], [7.881, 9.788, 23.467], [6.131, 1.871, 22.352], [7.881, 0.756, 22.075], [2.598, 7.359, 20.244], [4.2, 7.351, 18.232], [6.133, 8.494, 23.836], [4.382, 3.283, 21.864], [7.885, 8.538, 21.882], [6.008, 4.556, 19.292], [2.623, 2.08, 20.236], [6.129, 5.683, 23.881], [6.128, 0.437, 23.888], [4.668, 10.194, 18.402], [6.166, 2.144, 20.224], [4.504, 3.303, 19.764], [4.294, 8.64, 19.719], [7.892, 3.379, 16.108], [3.978, 2.366, 18.062], [4.381, 0.755, 22.067], [9.676, 6.018, 18.354], [0.88, 3.538, 19.735], [4.381, 9.79, 23.464], [0.881, 0.757, 22.068], [0.881, 4.537, 23.454], [7.788, 3.444, 19.574], [4.383, 8.535, 21.88], [6.215, 0.376, 17.341], [7.88, 4.536, 23.452], [0.837, 2.063, 18.393], [2.631, 0.44, 23.885], [7.462, 1.946, 14.642], [6.146, 7.902, 20.181], [7.791, 2.059, 17.83], [2.633, 7.126, 22.361], [9.628, 3.244, 23.827], [8.25, 4.623, 17.778], [9.442, 2.075, 20.088], [2.558, 0.891, 18.486], [2.551, 6.128, 18.519], [9.634, 8.496, 23.837], [8.04, 8.566, 19.739], [2.84, 4.606, 19.779], [7.775, 10.116, 18.459], [7.882, 6.011, 22.069], [9.63, 1.874, 22.356], [9.558, 4.594, 19.905], [9.633, 7.127, 22.362], [2.633, 5.684, 23.882], [2.353, 7.502, 15.642], [9.349, 8.754, 15.185], [9.711, 7.31, 20.185], [2.592, 9.879, 19.869], [2.632, 3.244, 23.82], [0.876, 3.284, 21.87], [9.632, 0.439, 23.889], [2.631, 1.873, 22.35], [7.881, 3.284, 21.867], [0.934, 7.436, 18.228], [9.631, 5.684, 23.882], [0.883, 6.009, 22.068], [0.755, 10.015, 18.082], [0.882, 8.534, 21.88], [9.579, 0.806, 18.473], [0.881, 9.791, 23.463], [6.132, 7.126, 22.36], [6.13, 3.242, 23.821], [0.866, 8.766, 19.796], [0.918, 4.877, 18.172], [9.963, 6.602, 16.23], [4.382, 6.009, 22.063], [2.631, 8.496, 23.834], [5.252, 1.388, 15.814], [0.297, 4.421, 13.521], [0.87, 0.043, 14.282], [1.298, 0.382, 12.087], [8.069, 7.293, 18.214], [6.642, 9.625, 15.945], [4.529, 5.232, 12.703], [9.685, 9.889, 20.008], [6.166, 6.142, 17.238], [5.805, 8.511, 14.152], [9.244, 4.215, 15.055], [7.368, 6.909, 15.229], [9.071, 3.953, 12.03], [2.448, 4.886, 11.817], [4.751, 6.672, 14.888], [3.593, 3.074, 15.79], [0.732, 8.666, 16.266], [8.461, 10.469, 14.211], [3.486, 5.346, 16.828], [9.471, 6.779, 13.499]]}, "structure_after_r2SCAN": {"cell_angstrom": [10.5, 10.5, 29.0], "elements": "Si O O O O O Si Si Si O O Si O O O O Si O Si O O Si Si O O O Si O O Si O O Si Si O Si O Si O O Si Si Si O O O O O Si O O O O O O O O O Si O O O Si O Si O Si O O O Si O Hf Hf Hf O O O O O O O O O O O O Hf Hf Hf O O Hf Hf Hf O Hf Hf O Hf Hf O O O O O Hf O O O Hf Hf O Hf O O O Hf O Hf O O O O O O O O Hf O O O O O O Hf Hf Hf O Hf O O O O O Nd O Dy O O Nd O Nd Dy O O O O O Nd Dy Dy O O", "tags": "11100010111010010101100000010100011110001100100101010010101101101001010122221122211221111112112221212121112211112111221221111222221221212221112211111111111111111111", "positions_angstrom": [[8.073, 4.837, 11.023], [6.677, 4.045, 10.584], [5.239, 9.534, 10.085], [1.648, 9.165, 5.489], [3.771, 7.743, 5.111], [7.476, 1.032, 5.752], [0.815, 1.529, 15.21], [8.667, 5.42, 8.165], [8.748, 7.519, 14.93], [9.809, 1.345, 15.886], [4.192, 3.567, 10.808], [5.131, 8.196, 5.898], [7.542, 6.324, 11.572], [7.151, 5.95, 8.046], [3.136, 3.356, 7.055], [9.322, 0.299, 12.153], [9.757, 3.975, 6.143], [8.97, 5.173, 9.708], [4.71, 3.02, 7.027], [5.877, 0.534, 13.328], [2.017, 4.174, 9.298], [0.182, 9.459, 6.105], [2.316, 7.725, 5.808], [6.136, 0.165, 7.775], [9.752, 8.157, 5.768], [8.655, 4.036, 7.332], [6.038, 0.501, 6.215], [2.845, 9.692, 11.36], [9.465, 2.635, 5.338], [2.51, 3.702, 10.787], [4.958, 1.707, 6.089], [1.26, 6.576, 5.388], [10.224, 6.617, 5.953], [4.05, 8.732, 10.894], [5.888, 4.563, 15.774], [5.547, 2.965, 10.099], [7.439, 8.792, 12.768], [5.891, 5.716, 7.057], [1.317, 1.88, 8.356], [0.708, 3.971, 6.86], [6.263, 0.091, 9.435], [5.684, 1.957, 14.071], [0.189, 0.71, 8.515], [9.818, 6.382, 7.524], [10.426, 0.174, 10.019], [0.458, 9.828, 7.681], [9.933, 0.17, 5.389], [6.072, 1.457, 10.339], [9.016, 1.282, 6.106], [1.156, 2.899, 14.417], [6.062, 6.858, 5.883], [2.662, 5.424, 14.246], [9.345, 1.273, 7.726], [4.539, 5.926, 7.948], [3.572, 7.596, 9.787], [2.402, 7.455, 7.418], [9.288, 8.387, 11.031], [9.585, 5.311, 5.215], [3.129, 6.553, 15.319], [4.78, 3.188, 13.506], [4.741, 8.423, 7.469], [4.622, 7.86, 12.154], [8.36, 7.621, 12.157], [5.104, 2.772, 8.571], [9.069, 9.996, 10.775], [5.697, 9.625, 5.392], [1.774, 3.389, 7.925], [1.811, 2.369, 11.31], [5.662, 4.224, 6.457], [2.129, 1.406, 16.207], [3.788, 7.325, 8.225], [7.809, 10.183, 9.801], [4.168, 5.007, 23.177], [7.668, 10.26, 23.195], [5.918, 2.343, 22.08], [7.668, 1.228, 21.803], [2.397, 7.802, 19.969], [4.028, 7.734, 17.971], [5.92, 8.965, 23.565], [4.169, 3.754, 21.592], [7.672, 9.009, 21.61], [5.789, 5.019, 19.023], [2.417, 2.543, 19.973], [5.916, 6.154, 23.61], [5.915, 0.909, 23.616], [4.482, 10.6, 18.147], [5.956, 2.609, 19.953], [4.291, 3.787, 19.5], [4.094, 9.051, 19.442], [7.682, 3.802, 15.88], [3.834, 2.784, 17.824], [4.168, 1.227, 21.795], [9.44, 6.459, 18.133], [0.662, 3.98, 19.467], [4.168, 10.261, 23.192], [0.668, 1.228, 21.796], [0.668, 5.009, 23.183], [7.579, 3.878, 19.316], [4.17, 9.007, 21.609], [6.031, 0.799, 17.111], [7.667, 5.007, 23.181], [0.634, 2.493, 18.145], [2.418, 0.911, 23.613], [7.256, 2.342, 14.446], [5.936, 8.336, 19.932], [7.61, 2.472, 17.553], [2.42, 7.597, 22.09], [9.415, 3.715, 23.556], [7.99, 5.064, 17.546], [9.229, 2.522, 19.812], [2.39, 1.338, 18.269], [2.321, 6.569, 18.253], [9.421, 8.968, 23.566], [7.82, 9.003, 19.471], [2.613, 5.06, 19.522], [7.58, 10.554, 18.217], [7.669, 6.483, 21.797], [9.417, 2.346, 22.084], [9.334, 5.036, 19.667], [9.42, 7.598, 22.091], [2.42, 6.156, 23.61], [2.131, 7.753, 15.576], [9.155, 9.108, 14.943], [9.49, 7.769, 19.926], [2.404, 10.316, 19.622], [2.419, 3.716, 23.548], [0.664, 3.755, 21.599], [9.419, 0.91, 23.617], [2.418, 2.344, 22.079], [7.668, 3.755, 21.595], [0.709, 7.872, 18.001], [9.418, 6.156, 23.611], [0.67, 6.48, 21.796], [0.59, 10.449, 17.809], [0.668, 9.006, 21.609], [9.401, 1.229, 18.212], [0.668, 10.262, 23.191], [5.919, 7.598, 22.089], [5.917, 3.713, 23.55], [0.671, 9.216, 19.529], [0.683, 5.314, 17.928], [9.765, 7.006, 16.07], [4.17, 6.48, 21.792], [2.418, 8.968, 23.563], [5.029, 1.74, 15.576], [0.196, 4.76, 13.432], [0.955, 0.216, 14.218], [1.273, 0.472, 12.021], [7.813, 7.713, 17.972], [6.515, 10.048, 15.73], [4.356, 5.457, 12.612], [9.496, 10.341, 19.733], [5.945, 6.492, 17.031], [5.675, 8.79, 14.016], [9.152, 4.574, 14.966], [7.176, 7.273, 15.066], [9.023, 4.11, 12.046], [2.302, 4.957, 11.765], [4.586, 7.036, 14.834], [3.432, 3.423, 15.579], [0.54, 9.064, 16.023], [8.196, 10.827, 14.048], [3.326, 5.619, 16.68], [9.305, 7.027, 13.391]]}, "notes_on_the_results": {"known_limit": "Where our DFT code holds a lanthanide's 4f shell in the core, it uses pslibrary's PAW files with an added f projector. That projector was set by agreement with VASP, so a repeat in VASP isn't wholly independent. "}, "run_times": ["melt and quench of 2 cells with the learned potential PET-MAD, 64 runs (164 atoms): 3,372 to 6,911 s each on 4 vCPUs (AMD EPYC).", "r²SCAN relaxation in our DFT code, 128 runs (164 atoms): 130 to 1,704 s each on 16 vCPUs (AMD EPYC, Intel Xeon).", "HSE06 single point in our DFT code, 4 runs (164 atoms): 450 to 790 s each on 16 vCPUs (AMD EPYC)."]}